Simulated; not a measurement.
{"material": "amorphous Ta₀.₆La₀.₄O₂.₁ on Si", "family": "amorphous insulators on silicon, germanium and other cubic channels", "design": {"channel": "Si", "host": "Ta", "guest": "La", "share": 0.4, "nitrogen": 0}, "what": "one periodic stack of amorphous Ta₀.₆La₀.₄O₂.₁ and Si(001), with two interfaces", "formula": "La14Ta20O87Si88", "method": "A stack is periodic, with two abrupt interfaces on Si(001), and has no native oxide, interlayer, hydrogen or fixed charge. The insulator has just enough extra anions to take the electrons of the faces' cut bonds. The insulator was melted and quenched between the faces by the learned potential PET-MAD, with every mass set to 25 u, under restraints that keep the channel whole, its back bonds free of anions, the anions apart and the film unpolarised. Then r²SCAN relaxed it for up to about eight steps at one k-point, with the channel's inner planes held, and lined up the two sides by the potentials at their atoms. The insulator's edges are medians over 6 cells of the glass alone, which PET-MAD quenched and r²SCAN relaxed. They are from PBE0 with 1/ε∞ of exact exchange, in one snapshot of PET-MAD's zero-point and 300 K vibrations. The channel's edges are HSE06's at r²SCAN's lattice, with the valence edge raised as spin–orbit coupling raises r²SCAN's. The code is our DFT code, but for the channel's lattice and spin–orbit shift and the glass's ε∞, which are VASP's.", "check_against_measurements": {"summary": "This method failed its check, against internal photoemission from one group on 12 channels and photoemission from seven groups on silicon. Between channels, a change in the insulator's conduction edge over the channel's valence edge was 0.68 eV off (root mean square), where 0.5 was allowed and predicting no change gives 0.70. A change of insulator was 0.69 eV off for electrons, against 0.64, and 0.87 for holes, against 0.92. Without silica, both were about twice as far off as predicting no change. Against internal photoemission, the conduction edges of insulators other than silica lay 0.5 eV too low on silicon, on average, and 0.5 eV too high on germanium. Barriers for holes were 0.7 eV too high on average, and Al₂O₃'s and HfO₂'s on silicon 0.9 to 2.3 eV too high. Nine of the alloy channels weren't compared, SiGe among them. The channel's gap, which the barrier for electrons subtracts, is unchecked, as are the density, the permittivity and the bonds.", "properties": {}}, "caveats": ["The potential feels no long-range field, and it sets where the ions near the interface end up, and so the interface's dipole. Melting eight pairs again in r²SCAN moved their mean barriers by up to 0.7 eV, and the standard errors leave that out.", "A stack has a gap if r²SCAN gives it over 0.3 eV at its one k-point. The others are averaged in, and the mean is unsound if they are the majority.", "By our own rule, a cell is partly crystallised if its cations' strongest Bragg peak is over half a perfect crystal's. Glassy ones have 0.15 to 0.4 of it, and some lie between.", "The hybrid's gaps of these glasses can miss those of real films by about 2 eV either way. Silica's is 9.9 eV against a measured 8.9 (Afanas'ev and Stesmans, 2000)."], "against_photoemission": "This very pair wasn't compared. In the check's Ta₂O₅ on Si, the barrier for holes is 0.53 eV above one group's measured value. This design may miss by another amount.", "this_stack": {"electron_barrier_ev": 1.52, "hole_barrier_ev": 3.229, "r2scan_gap_at_one_k_point_ev": 1.262}, "mean_of_all_stacks": {"electron_barrier_ev": 1.12, "hole_barrier_ev": 3.628, "percent_with_a_gap": 90.0}, "partly_crystallised": false, "strongest_bragg_peak_of_the_cations": 0.279, "mean_atom_of_the_channel_faces": {"bonds_to_insulator_anions": 2.0, "bonds_to_insulator_cations": 0.0, "bonds_along_the_face": 0.0, "share_with_under_four_bonds": 0.0}, "largest_force_left_ev_angstrom": 0.476, "quench_ps": 14.4, "structure_from_learned_potential": {"lattice_angstrom": [[10.88, 0.0, 0.0], [0.0, 10.88, 0.0], [0.0, 0.0, 31.385]], "sites_fractional": [["Si", 0.0228, 0.0198, 0.4358], ["Si", 0.2293, 0.2297, 0.436], ["Si", 0.9724, 0.473, 0.4284], ["Si", 0.2752, 0.7674, 0.4305], ["Si", 0.4756, 0.9742, 0.432], ["Si", 0.77, 0.2696, 0.429], ["Si", 0.5258, 0.509, 0.4371], ["Si", 0.7349, 0.7239, 0.4377], ["Si", 0.1255, 0.3688, 0.3903], ["Si", 0.3711, 0.1238, 0.3913], ["Si", 0.1259, 0.8762, 0.3912], ["Si", 0.3814, 0.6172, 0.3922], ["Si", 0.6232, 0.3739, 0.3888], ["Si", 0.8801, 0.1214, 0.3906], ["Si", 0.6287, 0.8699, 0.3931], ["Si", 0.8727, 0.6263, 0.3897], ["Si", 0.9994, 0.2485, 0.346], ["Si", 0.2495, 0.9995, 0.3465], ["Si", 0.0008, 0.7512, 0.3476], ["Si", 0.2502, 0.4988, 0.3481], ["Si", 0.4971, 0.2474, 0.3473], ["Si", 0.7499, 0.9981, 0.3484], ["Si", 0.5019, 0.7477, 0.3478], ["Si", 0.7484, 0.5006, 0.346], ["Si", 0.125, 0.125, 0.3033], ["Si", 0.375, 0.375, 0.3033], ["Si", 0.125, 0.625, 0.3033], ["Si", 0.375, 0.875, 0.3033], ["Si", 0.625, 0.125, 0.3033], ["Si", 0.875, 0.375, 0.3033], ["Si", 0.625, 0.625, 0.3033], ["Si", 0.875, 0.875, 0.3033], ["Si", 0.0, 0.0, 0.26], ["Si", 0.25, 0.25, 0.26], ["Si", 0.0, 0.5, 0.26], ["Si", 0.25, 0.75, 0.26], ["Si", 0.5, 0.0, 0.26], ["Si", 0.75, 0.25, 0.26], ["Si", 0.5, 0.5, 0.26], ["Si", 0.75, 0.75, 0.26], ["Si", 0.125, 0.375, 0.2167], ["Si", 0.375, 0.125, 0.2167], ["Si", 0.125, 0.875, 0.2167], ["Si", 0.375, 0.625, 0.2167], ["Si", 0.625, 0.375, 0.2167], ["Si", 0.875, 0.125, 0.2167], ["Si", 0.625, 0.875, 0.2167], ["Si", 0.875, 0.625, 0.2167], ["Si", 0.0, 0.25, 0.1733], ["Si", 0.25, 0.0, 0.1733], ["Si", 0.0, 0.75, 0.1733], ["Si", 0.25, 0.5, 0.1733], ["Si", 0.5, 0.25, 0.1733], ["Si", 0.75, 0.0, 0.1733], ["Si", 0.5, 0.75, 0.1733], ["Si", 0.75, 0.5, 0.1733], ["Si", 0.125, 0.125, 0.13], ["Si", 0.375, 0.375, 0.13], ["Si", 0.125, 0.625, 0.13], ["Si", 0.375, 0.875, 0.13], ["Si", 0.625, 0.125, 0.13], ["Si", 0.875, 0.375, 0.13], ["Si", 0.625, 0.625, 0.13], ["Si", 0.875, 0.875, 0.13], ["Si", 0.9993, 0.0006, 0.0886], ["Si", 0.2487, 0.2502, 0.0863], ["Si", 0.9995, 0.502, 0.0834], ["Si", 0.2512, 0.7489, 0.0856], ["Si", 0.4997, 0.9999, 0.0849], ["Si", 0.7483, 0.2527, 0.086], ["Si", 0.5012, 0.501, 0.0859], ["Si", 0.7531, 0.7488, 0.0852], ["Si", 0.1277, 0.3747, 0.0406], ["Si", 0.3706, 0.124, 0.042], ["Si", 0.1177, 0.8732, 0.0453], ["Si", 0.3817, 0.6299, 0.0413], ["Si", 0.6258, 0.3765, 0.0411], ["Si", 0.8785, 0.1275, 0.0455], ["Si", 0.6289, 0.8757, 0.0416], ["Si", 0.8778, 0.6299, 0.0375], ["Si", 0.0199, 0.2229, 0.9992], ["Si", 0.2243, 0.0076, 0.0016], ["Si", 0.9795, 0.7866, 0.995], ["Si", 0.2743, 0.487, 0.9995], ["Si", 0.4756, 0.2719, 0.0], ["Si", 0.7704, 0.9924, 0.0016], ["Si", 0.5317, 0.7307, 0.9971], ["Si", 0.7334, 0.5176, 0.9963], ["Ta", 0.4376, 0.5844, 0.6269], ["O", 0.5053, 0.5488, 0.5711], ["O", 0.3915, 0.884, 0.8802], ["O", 0.845, 0.9263, 0.6897], ["Ta", 0.1648, 0.4084, 0.6287], ["O", 0.1085, 0.054, 0.653], ["O", 0.7251, 0.0379, 0.5455], ["O", 0.2065, 0.7561, 0.8316], ["O", 0.0457, 0.7679, 0.9499], ["O", 0.8073, 0.6805, 0.6761], ["O", 0.9103, 0.3721, 0.8613], ["La", 0.6763, 0.5705, 0.533], ["O", 0.1812, 0.9716, 0.7891], ["O", 0.967, 0.2566, 0.9528], ["Ta", 0.5222, 0.7747, 0.8891], ["O", 0.1239, 0.115, 0.985], ["La", 0.9496, 0.6659, 0.7376], ["O", 0.1265, 0.1242, 0.4482], ["Ta", 0.2523, 0.0896, 0.6203], ["O", 0.9898, 0.6851, 0.8185], ["O", 0.2241, 0.7037, 0.4755], ["O", 0.5938, 0.3444, 0.7098], ["O", 0.4118, 0.7334, 0.7649], ["La", 0.1159, 0.3828, 0.911], ["O", 0.2324, 0.2412, 0.5939], ["La", 0.4517, 0.4207, 0.8551], ["O", 0.5199, 0.2148, 0.5487], ["O", 0.1134, 0.5658, 0.6357], ["O", 0.32, 0.1158, 0.8364], ["O", 0.5198, 0.2095, 0.9555], ["Ta", 0.1195, 0.6161, 0.5115], ["O", 0.1598, 0.7925, 0.6841], ["La", 0.8021, 0.0017, 0.7669], ["O", 0.7023, 0.5529, 0.8496], ["O", 0.3853, 0.8845, 0.704], ["Ta", 0.5137, 0.9948, 0.6877], ["O", 0.7805, 0.4137, 0.6478], ["O", 0.1732, 0.6801, 0.7548], ["O", 0.339, 0.4397, 0.6182], ["Ta", 0.5798, 0.1979, 0.7567], ["O", 0.0102, 0.3576, 0.5994], ["O", 0.2867, 0.2941, 0.477], ["O", 0.9729, 0.095, 0.8096], ["Ta", 0.2953, 0.7321, 0.7154], ["O", 0.1714, 0.3384, 0.6809], ["O", 0.9723, 0.8675, 0.7651], ["Ta", 0.1445, 0.1218, 0.8238], ["O", 0.5897, 0.5769, 0.6552], ["O", 0.0546, 0.4908, 0.7779], ["O", 0.2679, 0.945, 0.9575], ["Ta", 0.1662, 0.5843, 0.8113], ["O", 0.7959, 0.1302, 0.8803], ["La", 0.1435, 0.7779, 0.6143], ["O", 0.4425, 0.6279, 0.8853], ["O", 0.7083, 0.2229, 0.4741], ["Ta", 0.5903, 0.7298, 0.7701], ["O", 0.8493, 0.1541, 0.6234], ["Ta", 0.9337, 0.0557, 0.6655], ["O", 0.702, 0.7794, 0.8913], ["La", 0.871, 0.8812, 0.5362], ["O", 0.6038, 0.5785, 0.7423], ["O", 0.0356, 0.7239, 0.5453], ["O", 0.7671, 0.3785, 0.5572], ["O", 0.6492, 0.0903, 0.7066], ["Ta", 0.6206, 0.1291, 0.5138], ["O", 0.3568, 0.7271, 0.6146], ["Ta", 0.6848, 0.4818, 0.6989], ["O", 0.3087, 0.4925, 0.799], ["O", 0.6284, 0.6206, 0.9841], ["O", 0.1129, 0.1821, 0.8809], ["O", 0.8774, 0.8971, 0.9828], ["Ta", 0.0606, 0.8586, 0.8179], ["O", 0.2325, 0.9698, 0.582], ["La", 0.3394, 0.1078, 0.9094], ["O", 0.6189, 0.8958, 0.6492], ["O", 0.4134, 0.0698, 0.6427], ["O", 0.0159, 0.5302, 0.4752], ["O", 0.3737, 0.3774, 0.987], ["O", 0.1606, 0.5494, 0.8698], ["O", 0.898, 0.8742, 0.8518], ["O", 0.4281, 0.127, 0.7273], ["La", 0.9574, 0.0389, 0.9097], ["O", 0.1162, 0.9528, 0.8682], ["La", 0.3998, 0.9478, 0.8028], ["O", 0.9327, 0.1479, 0.7129], ["La", 0.3738, 0.3703, 0.5381], ["O", 0.4797, 0.3097, 0.788], ["O", 0.5054, 0.4626, 0.4857], ["Ta", 0.6574, 0.1645, 0.9118], ["O", 0.3187, 0.3243, 0.8947], ["O", 0.7772, 0.7456, 0.487], ["O", 0.492, 0.788, 0.9512], ["O", 0.8674, 0.3756, 0.4445], ["La", 0.9323, 0.3145, 0.7793], ["La", 0.3066, 0.3432, 0.7432], ["O", 0.6103, 0.8635, 0.7356], ["O", 0.5539, 0.7932, 0.8265], ["Ta", 0.7892, 0.4561, 0.8892], ["Ta", 0.8454, 0.3228, 0.6054], ["O", 0.7839, 0.4606, 0.9516], ["O", 0.5286, 0.0266, 0.4778], ["O", 0.5859, 0.0571, 0.7911], ["O", 0.3528, 0.5913, 0.6879], ["O", 0.6492, 0.3355, 0.8911], ["O", 0.5432, 0.0803, 0.883], ["O", 0.6321, 0.6148, 0.4479], ["O", 0.9622, 0.9605, 0.4773], ["O", 0.7281, 0.0642, 0.9584], ["O", 0.1548, 0.2551, 0.7854], ["O", 0.3753, 0.8698, 0.4466], ["Ta", 0.7698, 0.8081, 0.6397], ["Ta", 0.8204, 0.713, 0.8519], ["O", 0.747, 0.224, 0.7722], ["O", 0.2007, 0.513, 0.547], ["O", 0.8307, 0.473, 0.7313], ["O", 0.8932, 0.606, 0.8921], ["O", 0.916, 0.8913, 0.6154], ["La", 0.223, 0.7405, 0.9135], ["O", 0.218, 0.5449, 0.9565], ["O", 0.743, 0.7354, 0.5851], ["O", 0.7649, 0.7258, 0.791]]}, "structure_after_r2scan": {"lattice_angstrom": [[10.88, 0.0, 0.0], [0.0, 10.88, 0.0], [0.0, 0.0, 31.385]], "sites_fractional": [["Si", 0.0231, 0.0215, 0.4356], ["Si", 0.2286, 0.23, 0.4362], ["Si", 0.9711, 0.4755, 0.4297], ["Si", 0.2746, 0.7652, 0.4312], ["Si", 0.4726, 0.9732, 0.4316], ["Si", 0.7708, 0.2707, 0.4294], ["Si", 0.5235, 0.5114, 0.4367], ["Si", 0.7326, 0.7255, 0.4368], ["Si", 0.1248, 0.3712, 0.3914], ["Si", 0.3699, 0.1241, 0.3916], ["Si", 0.1251, 0.875, 0.3921], ["Si", 0.3797, 0.6175, 0.3919], ["Si", 0.6223, 0.3736, 0.3897], ["Si", 0.8799, 0.1226, 0.3908], ["Si", 0.6274, 0.8719, 0.393], ["Si", 0.8722, 0.6269, 0.39], ["Si", 0.9997, 0.2499, 0.3463], ["Si", 0.2488, 0.9984, 0.3468], ["Si", 0.0009, 0.7511, 0.3475], ["Si", 0.2492, 0.4984, 0.3479], ["Si", 0.4971, 0.247, 0.3473], ["Si", 0.7501, 0.999, 0.3481], ["Si", 0.5016, 0.7478, 0.3476], ["Si", 0.7478, 0.5001, 0.3462], ["Si", 0.125, 0.125, 0.3033], ["Si", 0.375, 0.375, 0.3033], ["Si", 0.125, 0.625, 0.3033], ["Si", 0.375, 0.875, 0.3033], ["Si", 0.625, 0.125, 0.3033], ["Si", 0.875, 0.375, 0.3033], ["Si", 0.625, 0.625, 0.3033], ["Si", 0.875, 0.875, 0.3033], ["Si", 0.0, 0.0, 0.26], ["Si", 0.25, 0.25, 0.26], ["Si", 0.0, 0.5, 0.26], ["Si", 0.25, 0.75, 0.26], ["Si", 0.5, 0.0, 0.26], ["Si", 0.75, 0.25, 0.26], ["Si", 0.5, 0.5, 0.26], ["Si", 0.75, 0.75, 0.26], ["Si", 0.125, 0.375, 0.2167], ["Si", 0.375, 0.125, 0.2167], ["Si", 0.125, 0.875, 0.2167], ["Si", 0.375, 0.625, 0.2167], ["Si", 0.625, 0.375, 0.2167], ["Si", 0.875, 0.125, 0.2167], ["Si", 0.625, 0.875, 0.2167], ["Si", 0.875, 0.625, 0.2167], ["Si", 0.0, 0.25, 0.1733], ["Si", 0.25, 0.0, 0.1733], ["Si", 0.0, 0.75, 0.1733], ["Si", 0.25, 0.5, 0.1733], ["Si", 0.5, 0.25, 0.1733], ["Si", 0.75, 0.0, 0.1733], ["Si", 0.5, 0.75, 0.1733], ["Si", 0.75, 0.5, 0.1733], ["Si", 0.125, 0.125, 0.13], ["Si", 0.375, 0.375, 0.13], ["Si", 0.125, 0.625, 0.13], ["Si", 0.375, 0.875, 0.13], ["Si", 0.625, 0.125, 0.13], ["Si", 0.875, 0.375, 0.13], ["Si", 0.625, 0.625, 0.13], ["Si", 0.875, 0.875, 0.13], ["Si", 0.9984, 0.001, 0.0889], ["Si", 0.2481, 0.2505, 0.0865], ["Si", 0.998, 0.5032, 0.0837], ["Si", 0.2507, 0.7492, 0.0862], ["Si", 0.4999, 0.9995, 0.085], ["Si", 0.748, 0.2533, 0.0865], ["Si", 0.5019, 0.5011, 0.0861], ["Si", 0.7514, 0.75, 0.0848], ["Si", 0.1255, 0.3754, 0.0413], ["Si", 0.3711, 0.1242, 0.0426], ["Si", 0.1172, 0.8734, 0.0461], ["Si", 0.3812, 0.631, 0.0419], ["Si", 0.6273, 0.377, 0.0411], ["Si", 0.8761, 0.1269, 0.0461], ["Si", 0.6265, 0.8766, 0.0403], ["Si", 0.8762, 0.6308, 0.0373], ["Si", 0.0185, 0.2218, 0.0008], ["Si", 0.2232, 0.0092, 0.0032], ["Si", 0.9782, 0.7896, 0.9961], ["Si", 0.2743, 0.4867, 0.0012], ["Si", 0.4759, 0.2726, 0.0014], ["Si", 0.7688, 0.9953, 0.001], ["Si", 0.5286, 0.7296, 0.9962], ["Si", 0.7319, 0.5183, 0.9958], ["Ta", 0.4231, 0.5932, 0.6271], ["O", 0.4889, 0.5616, 0.5717], ["O", 0.3887, 0.8934, 0.8819], ["O", 0.838, 0.9358, 0.6894], ["Ta", 0.1521, 0.4225, 0.6234], ["O", 0.0997, 0.0566, 0.6515], ["O", 0.7179, 0.0334, 0.5445], ["O", 0.1863, 0.7498, 0.8456], ["O", 0.0473, 0.7685, 0.9515], ["O", 0.7905, 0.6907, 0.6766], ["O", 0.9034, 0.3806, 0.8595], ["La", 0.6629, 0.5819, 0.5333], ["O", 0.1818, 0.9865, 0.7896], ["O", 0.9631, 0.2543, 0.9545], ["Ta", 0.5185, 0.7816, 0.8864], ["O", 0.1233, 0.1159, 0.9861], ["La", 0.9527, 0.693, 0.7334], ["O", 0.1259, 0.1253, 0.449], ["Ta", 0.2426, 0.103, 0.6192], ["O", 0.978, 0.6765, 0.8143], ["O", 0.2283, 0.6983, 0.4765], ["O", 0.592, 0.3695, 0.7078], ["O", 0.4034, 0.7636, 0.7642], ["La", 0.1079, 0.3847, 0.9141], ["O", 0.2206, 0.2519, 0.5909], ["La", 0.4327, 0.4221, 0.8528], ["O", 0.5176, 0.2184, 0.5473], ["O", 0.1024, 0.58, 0.6307], ["O", 0.316, 0.1396, 0.8372], ["O", 0.5194, 0.2109, 0.9565], ["Ta", 0.1192, 0.617, 0.5128], ["O", 0.1265, 0.7769, 0.6887], ["La", 0.8033, 0.0268, 0.7665], ["O", 0.7018, 0.561, 0.8459], ["O", 0.3657, 0.8868, 0.6944], ["Ta", 0.5042, 0.0076, 0.6869], ["O", 0.7773, 0.4335, 0.6483], ["O", 0.1651, 0.742, 0.7674], ["O", 0.333, 0.4442, 0.6212], ["Ta", 0.5785, 0.2219, 0.7512], ["O", 0.9951, 0.3683, 0.5969], ["O", 0.2855, 0.2932, 0.4777], ["O", 0.9666, 0.1285, 0.8065], ["Ta", 0.2812, 0.7512, 0.7182], ["O", 0.152, 0.3548, 0.6763], ["O", 0.9648, 0.8846, 0.768], ["Ta", 0.1389, 0.1368, 0.8227], ["O", 0.5731, 0.5953, 0.6559], ["O", 0.0844, 0.5088, 0.7638], ["O", 0.266, 0.9473, 0.9587], ["Ta", 0.1604, 0.5955, 0.8107], ["O", 0.7934, 0.1361, 0.8805], ["La", 0.1327, 0.7962, 0.6168], ["O", 0.44, 0.6333, 0.8817], ["O", 0.7091, 0.2216, 0.4741], ["Ta", 0.5825, 0.7544, 0.7683], ["O", 0.8373, 0.1676, 0.6236], ["Ta", 0.9239, 0.0665, 0.6641], ["O", 0.6981, 0.7911, 0.8873], ["La", 0.8692, 0.8845, 0.5353], ["O", 0.5957, 0.6026, 0.7416], ["O", 0.0401, 0.7305, 0.546], ["O", 0.7493, 0.3937, 0.558], ["O", 0.6374, 0.1159, 0.7004], ["Ta", 0.6166, 0.1285, 0.513], ["O", 0.3376, 0.7338, 0.6163], ["Ta", 0.6845, 0.5088, 0.6983], ["O", 0.3148, 0.5299, 0.7959], ["O", 0.626, 0.6204, 0.9838], ["O", 0.1065, 0.1926, 0.8807], ["O", 0.8778, 0.9007, 0.983], ["Ta", 0.071, 0.8619, 0.8163], ["O", 0.2308, 0.9795, 0.5822], ["La", 0.335, 0.1139, 0.9101], ["O", 0.6125, 0.9062, 0.6479], ["O", 0.4011, 0.0903, 0.6441], ["O", 0.0111, 0.5366, 0.4765], ["O", 0.3739, 0.3781, 0.9889], ["O", 0.1589, 0.518, 0.8631], ["O", 0.9113, 0.8729, 0.8524], ["O", 0.4283, 0.1099, 0.7318], ["La", 0.9543, 0.0437, 0.909], ["O", 0.114, 0.973, 0.8639], ["La", 0.412, 0.9857, 0.8015], ["O", 0.9281, 0.1575, 0.7117], ["La", 0.3703, 0.3708, 0.5383], ["O", 0.4626, 0.3227, 0.781], ["O", 0.4987, 0.47, 0.4857], ["Ta", 0.6536, 0.1732, 0.9113], ["O", 0.3164, 0.3279, 0.8993], ["O", 0.7724, 0.7504, 0.4863], ["O", 0.4841, 0.7829, 0.9502], ["O", 0.868, 0.3761, 0.4456], ["La", 0.9329, 0.3391, 0.7779], ["La", 0.2842, 0.3907, 0.7391], ["O", 0.5916, 0.8933, 0.7345], ["O", 0.5437, 0.8127, 0.8251], ["Ta", 0.782, 0.4644, 0.8871], ["Ta", 0.8312, 0.3367, 0.6054], ["O", 0.7799, 0.4618, 0.9505], ["O", 0.523, 0.0267, 0.4775], ["O", 0.5985, 0.0901, 0.791], ["O", 0.331, 0.6021, 0.6943], ["O", 0.6405, 0.3427, 0.8893], ["O", 0.5397, 0.0895, 0.882], ["O", 0.6296, 0.6173, 0.4474], ["O", 0.9615, 0.9641, 0.4773], ["O", 0.7272, 0.0687, 0.9579], ["O", 0.1559, 0.2742, 0.7855], ["O", 0.3738, 0.8684, 0.4471], ["Ta", 0.7597, 0.8187, 0.6387], ["Ta", 0.8206, 0.7207, 0.8494], ["O", 0.7449, 0.2545, 0.7664], ["O", 0.1917, 0.5069, 0.5488], ["O", 0.8267, 0.4999, 0.7326], ["O", 0.8837, 0.6135, 0.8924], ["O", 0.9072, 0.9015, 0.6147], ["La", 0.2337, 0.7448, 0.9197], ["O", 0.2191, 0.5448, 0.9576], ["O", 0.7374, 0.7421, 0.5845], ["O", 0.7531, 0.7551, 0.7907]]}, "definitions": "The barrier for holes is the channel's valence edge less the insulator's, and that for electrons is the insulator's conduction edge less the channel's. By our own rule, the glass's valence edge passes over one filled level for every 20 anions, which in oxides usually puts it 0.2 to 0.7 eV under the highest, and with nitrogen can put it further. Its conduction edge passes over up to as many empty levels that are spread over fewer than ten atoms.", "run_times": ["r²SCAN and HSE06 on the channel's crystal in our DFT code (8 atoms): 26 s on 16 vCPUs (Intel Xeon).", "melt, quench and vibrations of the glass with PET-MAD, 6 runs (93 atoms): 1,301 to 1,402 s each on 4 vCPUs (AMD EPYC).", "r²SCAN relaxation of the glass in our DFT code, 6 runs (93 atoms): 274 to 782 s each on 16 vCPUs (AMD EPYC, Intel Xeon).", "levels of the glass in our DFT code, once with HSE06 and twice with dielectric-dependent PBE0, 6 runs (93 atoms): 253 to 1,895 s each on 16 vCPUs (AMD EPYC, Intel Xeon).", "melt and quench of the insulator on the channel with PET-MAD, 10 runs (209 atoms): 446 to 1,319 s each on 16 vCPUs (AMD EPYC, Intel Xeon).", "r²SCAN relaxation of the stack in our DFT code, 10 runs (209 atoms): 156 to 554 s each on 16 vCPUs (AMD EPYC, Intel Xeon)."]}